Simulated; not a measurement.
{"formula": "Na3Sr(CO3)(PO4)", "space_group": "P2_1", "property": "electric field gradients and quadrupole couplings", "method": {"name": "r²SCAN", "program": "dft", "known_error": "In our tests on 74 crystals, 83 quadrupole couplings of various elements lay typically 10% from the measured ones, and within 25% four times in five, though small ones can be far off."}, "notes": ["The gradients are for atoms at rest. Vzz is the tensor's principal value of largest size. A coupling is the size of eQVzz/h, for the isotope's tabulated quadrupole moment Q (Stone, IAEA, INDC(NDS)-0833, 2021). A site's number counts its element's sites in the structure's order.", "The remaining notes are on the crystal's structure and ground state.", "The gap in r²SCAN is typically 20 to 30% too narrow, by our tests."], "caution": "Some of these results are doubtful; see the notes after them.", "values": {"sites": {"Na1": {"Vzz_1e21_V_per_m2": 1.47, "asymmetry": 0.77, "Vzz_axis": "at 79° to its shortest bond (to O)", "isotope": "23Na", "quadrupole_coupling_size_MHz": 3.7, "highest_NQR_line_MHz": 2.02}, "Na2": {"Vzz_1e21_V_per_m2": 1.45, "asymmetry": 0.43, "Vzz_axis": "at 88° to its shortest bond (to O)", "isotope": "23Na", "quadrupole_coupling_size_MHz": 3.65, "highest_NQR_line_MHz": 1.88}, "Na3": {"Vzz_1e21_V_per_m2": -0.96, "asymmetry": 0.89, "Vzz_axis": "towards a neighbouring O", "isotope": "23Na", "quadrupole_coupling_size_MHz": 2.4, "highest_NQR_line_MHz": 1.35}, "Sr": {"Vzz_1e21_V_per_m2": -4.3, "asymmetry": 0.17, "isotope": "87Sr", "quadrupole_coupling_size_MHz": 31.7, "highest_NQR_line_MHz": 5.27}, "C": {"Vzz_1e21_V_per_m2": 3.09, "asymmetry": 0.13}, "P": {"Vzz_1e21_V_per_m2": -0.53, "asymmetry": 0.43}, "O1": {"Vzz_1e21_V_per_m2": 12.1, "asymmetry": 0.89, "isotope": "17O", "quadrupole_coupling_size_MHz": 7.47, "highest_NQR_line_MHz": 2.01}, "O2": {"Vzz_1e21_V_per_m2": -11.7, "asymmetry": 0.97, "isotope": "17O", "quadrupole_coupling_size_MHz": 7.23, "highest_NQR_line_MHz": 1.92}, "O3": {"Vzz_1e21_V_per_m2": 11.7, "asymmetry": 0.95, "isotope": "17O", "quadrupole_coupling_size_MHz": 7.23, "highest_NQR_line_MHz": 1.93}, "O4": {"Vzz_1e21_V_per_m2": 7.18, "asymmetry": 0.25, "isotope": "17O", "quadrupole_coupling_size_MHz": 4.45, "highest_NQR_line_MHz": 1.32}, "O5": {"Vzz_1e21_V_per_m2": 7.82, "asymmetry": 0.2, "isotope": "17O", "quadrupole_coupling_size_MHz": 4.84, "highest_NQR_line_MHz": 1.44}, "O6": {"Vzz_1e21_V_per_m2": 7.33, "asymmetry": 0.09, "isotope": "17O", "quadrupole_coupling_size_MHz": 4.54, "highest_NQR_line_MHz": 1.36}, "O7": {"Vzz_1e21_V_per_m2": 7.97, "asymmetry": 0.03, "isotope": "17O", "quadrupole_coupling_size_MHz": 4.93, "highest_NQR_line_MHz": 1.48}}}, "structure": {"cell": {"a": 5.28, "b": 6.864, "c": 9.096, "beta": 91.31}, "sites": [["Na", "2a", 0.0142, 0, 0.337], ["Na", "2a", 0.0223, 0.3264, 0.0261], ["Na", "2a", 0.4892, 0.2724, 0.4688], ["Sr", "2a", 0.4704, 0.5969, 0.1803], ["C", "2a", 0.0227, 0.071, 0.6527], ["P", "2a", 0.4909, 0.5555, 0.8256], ["O", "2a", 0.0259, 0.1135, 0.7923], ["O", "2a", 0.187, 0.5735, 0.421], ["O", "2a", 0.2313, 0.0297, 0.5892], ["O", "2a", 0.357, 0.9438, 0.0544], ["O", "2a", 0.2223, 0.5892, 0.8832], ["O", "2a", 0.4734, 0.4264, 0.6871], ["O", "2a", 0.3677, 0.2452, 0.2134]], "relaxed_in": "r²SCAN", "starting_structure": "a calculated one from the Materials Project"}, "ground_state": {"method": "r²SCAN", "program": "dft", "energy_above_hull_meV_per_atom": 10, "magnetic_order": "none"}, "notes_on_the_results": {"notes": ["Where the asymmetry is near 1, Vzz's sign and axis say little.", "The remaining notes are on the crystal's structure and ground state.", "The crystal's relaxation moved far from the starting structure.", "Learned potentials relaxed some other structures of this formula and put them higher, and DFT didn't calculate them, so one may still be lower."]}, "run_times": {"this_property": ["r²SCAN single point with electric field gradients (26 atoms, 120 k-points): 13 s on 16 vCPUs (AMD EPYC)."]}}